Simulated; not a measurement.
{"formula": "Ca6Mg2O", "space_group": "Fm-3m", "property": "phonon-limited electrical resistivity", "method": {"name": "Harmonic phonons and their coupling to the electrons by linear response in r²SCAN, without spin–orbit coupling, and then the Boltzmann equation, whose result our own script scales to the converged plasma energy", "program": "dft", "known_error": "In our tests it gave 0.35 to 1.6 times the measured resistivities of 37 compounds, and typically 0.85 times."}, "notes": ["The mesh of phonons stands for a supercell 14 Å wide. The electrons' smearing of 0.4 eV, with which the phonons were calculated, can hide a weak charge-density wave. For the sums over the Fermi surface, the phonons and their coupling were interpolated onto a much denser mesh.", "The wire is a square one along an edge of the cubic cell, whose walls scatter every electron diffusely. Wires in other directions may differ: in our two tests on cubic metals, they gave up to 7% more in NiAl, and about twice as much in ReO₃.", "In our tests on 20 superconductors, λ in r²SCAN was typically 1.5 times the value inferred from experiment."], "caution": "Some of these results are doubtful; see the notes after them.", "structure": {"cell": {"a": 10.242}, "sites": [["Ca", "24e", 0.2403, 0, 0], ["Mg", "8c", 0.25, 0.25, 0.25], ["O", "4a", 0, 0, 0]], "relaxed_in": "r²SCAN", "starting_structure": "a calculated one from the Alexandria database"}, "values": {"resistivity_300K_microohm_cm": 35, "resistivity_rise_300K_percent_per_K": 0.36, "resistivity_77K_microohm_cm": 5.9, "resistivity_of_8nm_wire_along_best_of_three_axes_300K_microohm_cm": 48, "current_weighted_mean_free_path_300K_nm": 6.0, "drude_lifetime_300K_fs": 15, "electronic_thermal_conductivity_by_wiedemann_franz_300K_W_per_m_K": 21, "plasma_energy_eV": 3.0, "root_mean_square_fermi_speed_1e6_m_per_s": 0.32, "states_of_both_spins_at_fermi_level_per_eV_per_atom": 1.0, "electron_phonon_coupling_lambda": 0.31, "transport_electron_phonon_coupling": 0.34, "phonon_energy_below_which_half_of_the_transport_coupling_lies_meV": 18, "phonon_energy_below_which_half_of_the_resistivity_at_77K_lies_meV": 12}, "ground_state": {"method": "r²SCAN", "program": "dft", "energy_above_hull_meV_per_atom": 68, "magnetic_order": "none"}, "notes_on_the_results": {"notes": ["The density of states is averaged over much less than 0.1 eV, and a mean over that range differs from it.", "In μΩ cm, the resistivity is 1207 times the transport coupling, λ_tr, over the square of the plasma energy in eV, times 0.96 for how fully 300 K excites the phonons, and times 0.81 for the rest: the current favours the states that scatter least, and the bands change within kT of the Fermi level. The rise with temperature and the value at 77 K are by Ziman's formula, which at 77 K lay 10 to 80% above the full Boltzmann equation in our tests.", "The mean free path isn't scaled to the converged plasma energy, and its convergence with the mesh for the Fermi surface wasn't checked. With an eighth of the points on the mesh for the Fermi surface, the resistivity comes out 2% lower, and the wire's differs by 3%. The density of states on the mesh for the Fermi surface is 10% above the converged one, so λ is probably about as much too high. The figure that is given for the states at the Fermi level is the converged one, and not the mesh's. There were 4 runs, in which the phonons' mesh, the k-points and the Fermi surface's mesh stood for supercells of the following widths. The run at 14, 29 and 87 Å gave this result. At 14, 29 and 116 Å, the Fermi surface wasn't well resolved, and λ was 0.31. At 14, 29 and 159 Å, the same happened. At 14, 29 and 217 Å, the same happened. No larger mesh was tried, by our limits on a calculation's memory and time. The phonons' own mesh wasn't refined.", "The Fermi level lies on a narrow peak, where the density of states is 31% above its mean over about 0.2 eV either way. The smeared phonons don't feel that peak, and scattering would wash it out, so λ may be too high."]}, "run_times": {"this_property": ["r²SCAN single point (9 atoms, 4×4×4 k-mesh): 6 s on 4 vCPUs (Intel Xeon 6975P-C).", "r²SCAN relaxation (9 atoms, 5×5×5 k-mesh, 2 steps): 3 s on 16 vCPUs (AMD EPYC).", "r²SCAN relaxation (9 atoms, 7×7×7 k-mesh, 2 steps): 15 s on 4 vCPUs (Intel Xeon Platinum 8375C).", "r²SCAN DFPT electron–phonon coupling with its ground state, Boltzmann resistivity and Eliashberg equations, 2 runs (9 atoms, 4×4×4 k-mesh, 2×2×2 q-mesh): 5.6 min (12×12×12 fine k- and q-mesh) and 10 min (16×16×16 fine k- and q-mesh) on 16 vCPUs.", "r²SCAN DFPT electron–phonon coupling with its ground state, Boltzmann resistivity and Eliashberg equations, 2 runs (9 atoms, 4×4×4 k-mesh, 2×2×2 q-mesh): 3.7 min (22×22×22 fine k- and q-mesh) and 4.6 min (30×30×30 fine k- and q-mesh) on 60 vCPUs (AMD EPYC).", "Together these used 12 vCPU-hours."]}}